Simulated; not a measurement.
{"step": "Ta(CH3NCH2)(N(CH3)2)* → Ta(N(CH3)2)* + CH3NCH2*", "face": "TaSi₂(10-12)", "about": "Part of a network of reactions for the thermal atomic layer deposition of TaSi2 on itself. The slab was cut from the crystal at rev-vdW-DF2's lattice (a = 4.800, c = 6.586 Å), and is 7.6 Å thick, with its lowest 52% of atoms held and Si outermost. In rev-vdW-DF2 it had the lowest surface energy of 24 endings of 6 low-index faces that aren't polar, each in its smallest cell, at chemical potentials midway between those of the film's equilibria with its two neighbouring solids. In rev-vdW-DF2's tests of this slab with Cl, CO and an adatom, a finer k-mesh than the energies' moved an energy of adsorption by up to 0.009 eV (0.6%), a wider cell (where the site was the same) by 0.01 eV (0.7%), and more held layers by 0.06 eV (3.8%), where the percentages are of those energies' mean size.", "method": "Plane-wave PAW DFT in our DFT code. rev-vdW-DF2 made the structures and vibrations, from starts that learned potentials proposed, and r²SCAN+rVV10, optB88-vdW and RPBE are single points on those structures. optB88-vdW is close kin to rev-vdW-DF2, so their agreement shows little, and RPBE has no dispersion, so it binds large fragments too weakly. A star marks what is adsorbed. Each fragment is alone in its cell on a clean face, where a film that grows is crowded and rough. Energies are electronic, with no zero-point energy unless they say so. The slab is Ta27Si60, with its lowest 45 atoms held, in a cell of 1.53 nm² by 25 Å, with a dipole correction. Its k-mesh is 2×2 shifted for structures and 3×3 shifted for energies, which are extrapolated from a Gaussian smearing of 0.2 eV. Each energy had a search for lower electronic states. rev-vdW-DF2's also tested for a magnet, and the other methods have spin only where it found one. Wavenumbers are with the slab held still, so by the reduced mass the stretch of a bond to one of its atoms is too low, by up to about half where that atom is much the lighter. Reactants and products are each at their lowest found, and apart, from runs that aren't among those timed here. Atoms count as bonded within 1.22 times the sum of their covalent radii plus 0.1 Å, and hollows of different stacking aren't told apart.", "search": "The learned potential PET-MAD began 18 scans and 40 guesses with the bonds half made, and refined the lowest, which it also tried at 24 other places. Another learned potential climbed from 32 copies of the lowest tops. DFT tried 4 of the lowest paths, and a lower one may exist. Moves between sites and conformers are taken to be faster than the step. One calculator jumped between all these structures, which is the likely cause of any warning on its trajectory's energy.", "known_errors": ["Against 15 barriers of small molecules on Ru, Rh, Ir and NiAl, derived from measurements (three are those of functionals that match molecular beams, one of them RPBE), the mean absolute error was 0.41 eV (46% of the mean size) in rev-vdW-DF2, 0.50 (55%) in r²SCAN+rVV10, 0.35 (39%) in optB88-vdW and 0.16 (18%) in RPBE. On average rev-vdW-DF2 put the 7 from the gas 0.56 eV (77%) too low, the 5 splittings on the surface 0.29 eV (31%) too low and the 3 recombinations 0.28 eV (22%) too high. In rev-vdW-DF2, 29 differences between them of over 0.2 eV (0.87 on average) were 58% off, and 86% had the right sign. So rev-vdW-DF2 missed our pass mark (0.2 eV and 25%, with differences under 50% off and 85% right in sign). RPBE met it. Trends between faces are barely tested. No measured case had a halogen, a precursor or a large ligand, or was on Mo or a silicide.", "In all 26 whole reactions that were checked against tabulated enthalpies (of metal halides, carbonyls and RuO₄), all four methods put the way from the gaseous precursor to the film too far uphill, by a mean 1.6 to 1.9 eV a molecule (47% to 57% of the mean size). Their spread doesn't show this error, and how it's shared among the steps is unknown.", "A random 162 steps were searched again on PET-MAD alone, about three times as hard and from another seed. In rev-vdW-DF2 its top was over 0.1 eV lower (about 14% of a typical barrier) in 24, and that much higher in 11. Only 10 of the lower ones were converged saddles that lead to the products, and those were at most 0.5 eV lower.", "As a test of the program alone, VASP made r²SCAN+rVV10 single points on the same structures for 1099 steps of smaller fragments without spin. Its barriers differed from our DFT code's by a mean 0.004 eV (0.6% of their mean size), and by at most 0.03."], "outcome": "The top is a saddle that was converged on DFT's forces, with a negative curvature along its mode. DFT relaxations from its two sides gave the structures before and after it. Those could stop at 0.05 eV/Å, so either may be a shelf and no true minimum.", "top_above_the_reactants_eV": {"rev-vdW-DF2": 1.23, "r²SCAN+rVV10": 1.35, "optB88-vdW": 1.22, "RPBE": 1.05, "range": "0.30 eV, 25% of their mean size (0.13 eV without RPBE)"}, "reaction_energy_eV": {"rev-vdW-DF2": 0.1, "r²SCAN+rVV10": 0.06, "optB88-vdW": 0.11, "RPBE": -0.12, "range": "0.23 eV, of values near zero (0.05 eV without RPBE)", "signs": "differ, but only by RPBE's"}, "rates": {"about": "By transition-state theory, at kT/h over the highest in free energy of the top and the two sides, with no tunnelling, diffusion or count of equivalent paths. Where two fragments meet, a constant is per site, and is to be multiplied by both coverages. The adsorbate's atoms vibrate harmonically on a rigid slab, with imaginary modes and those under 50 cm⁻¹ raised to that, which understates the entropy of what is loosely bound.", "°C": [200, 300, 400], "forward": {"rev-vdW-DF2_zero_point_change_to_the_top_eV": -0.02, "rev-vdW-DF2_prefactor_over_the_top_at_300_°C_per_s": "8.5e+12", "log10_rate_constant_per_s": {"rev-vdW-DF2": [0.0, 2.2, 3.9], "r²SCAN+rVV10": [-1.4, 1.2, 2.9], "optB88-vdW": [0.1, 2.4, 4.0], "RPBE": [1.9, 3.8, 5.2], "range": [3.3, 2.6, 2.3], "range_without_RPBE": [1.5, 1.2, 1.1]}}, "backward": {"rev-vdW-DF2_zero_point_change_to_the_top_eV": -0.04, "rev-vdW-DF2_prefactor_over_the_top_at_300_°C_per_s": "3.3e+12", "log10_rate_constant_per_s": {"rev-vdW-DF2": [0.8, 2.9, 4.4], "r²SCAN+rVV10": [-0.9, 1.5, 3.1], "optB88-vdW": [1.0, 3.1, 4.5], "RPBE": [0.4, 2.6, 4.1], "range": [1.9, 1.6, 1.4], "range_without_RPBE": [1.9, 1.6, 1.4]}}}, "in_rev-vdW-DF2": {"apart": {"Ta(CH3NCH2)(N(CH3)2)*": "Ta to 5 Si and 2 Ta; C to 1 Si; N to 1 Ta", "Ta(N(CH3)2)*": "Ta to 5 Si and 2 Ta", "CH3NCH2*": "C to 1 Si; N to 1 Si and 1 Ta"}, "along_the_path": {"before": {"eV_against_the_top_on_the_structures_mesh": -0.2, "parting_Ta1–N5_Å": 2.25, "bonded": "Ta to 4 Si and 1 Ta; C to 1 Si; N to 1 Ta"}, "top": {"eV_against_the_top_on_the_structures_mesh": 0.0, "parting_Ta1–N5_Å": 2.93, "bonded": "Ta to 5 Si and 2 Ta; C to 1 Si; N to 1 Ta"}, "after": {"eV_against_the_top_on_the_structures_mesh": -0.03, "parting_Ta1–N5_Å": 3.35, "bonded": "Ta to 5 Si and 2 Ta; C to 1 Si; N to 1 Ta"}}, "at_the_top": {"bonds_to_the_slab_Å": {"Ta1–Si(s)": [2.56, 2.62, 2.63, 2.74, 2.9], "Ta1–Ta(s)": [3.02, 3.35], "C2–Si(s)": [2.03], "N5–Ta(s)": [2.15]}, "own_bonds_Å": {"C2–N5": 1.45, "N5–C6": 1.46, "Ta1–N14": 2.0, "C10–N14": 1.46, "N14–C15": 1.46}, "bader_charge_e": -0.09, "bader_charges_e": {"Ta1": 1.28, "C2": -0.19, "N5": -1.11, "C6": 0.33, "C10": 0.33, "N14": -1.14, "C15": 0.33}, "work_function_eV": {"clean": 4.94, "with_it": 4.11}, "d_band_centre_of_the_bonded_atoms_when_clean_eV": 0.62, "largest_move_of_a_slab_atom_Å": 0.35, "wavenumbers_cm-1": "34 42 56 76 113 122 131 136 171 175 215 223 230 277 294 329 354 415 532 541 677 872 937 1013 1030 1054 1066 1077 1108 1119 1127 1196 1231 1377 1383 1403 1406 1409 1419 1425 1431 1435 1453 2823 2879 2883 2898 2912 2923 2930 2957 2973 3008 3021", "structure_Å": "Ta1 0.00 0.00 0.97; C2 1.51 3.71 1.74; H3 2.48 3.19 1.66; H4 1.46 4.24 2.71; N5 0.37 2.86 1.48; C6 -0.74 3.27 2.33; H7 -0.46 3.23 3.40; H8 -1.62 2.63 2.17; H9 -1.05 4.31 2.08; C10 -0.27 -1.46 3.65; H11 -0.86 -1.11 4.52; H12 0.52 -2.13 4.02; H13 -0.94 -2.05 3.00; N14 0.30 -0.34 2.91; C15 1.15 0.47 3.77; H16 1.98 -0.13 4.18; H17 0.58 0.87 4.63; H18 1.57 1.32 3.22; Si(s) -0.29 -0.01 -1.64; Ta(s) -2.69 -1.00 -0.75; Ta(s) 0.45 2.52 -0.64; Si(s) 1.56 -1.58 -0.63; Si(s) -0.83 -2.60 -0.01; Si(s) 2.32 0.72 -0.05; Si(s) -1.99 1.34 0.05; Si(s) 1.49 4.97 0.15"}}, "doubts": ["Some of these results are doubtful; see the notes after them."], "notes_on_the_results": {"doubts": ["On a rigid slab the saddle has no imaginary mode, so its lowest one is left out of the rates."]}, "run_times": ["a search for a fragment's poses with the learned potential PET-MAD (105 atoms): 1,032 s on 16 vCPUs (AMD EPYC).", "a search for a step's saddles with the learned potential PET-MAD (105 atoms): 2,063 s on 16 vCPUs (Intel Xeon).", "rev-vdW-DF2 search for a saddle and its ends in our DFT code, with the learned potential PET-MAD choosing the steps, 2 runs (105 atoms): 432 to 2,085 s each on 16 vCPUs (AMD EPYC, Intel Xeon).", "rev-vdW-DF2 relaxation of a slab in our DFT code (87 atoms): 36 s on 16 vCPUs (AMD EPYC).", "rev-vdW-DF2 single point on a slab in our DFT code, with a search for lower electronic states, 3 runs (87 to 105 atoms): 24 to 497 s each on 16 vCPUs (AMD EPYC, Intel Xeon).", "r²SCAN+rVV10 single point on a slab in our DFT code, with a search for lower electronic states, 2 runs (87 to 105 atoms): 135 to 202 s each on 16 vCPUs (AMD EPYC).", "optB88-vdW single point on a slab in our DFT code, with a search for lower electronic states, 2 runs (87 to 105 atoms): 43 to 111 s each on 16 vCPUs (AMD EPYC, Intel Xeon).", "RPBE single point on a slab in our DFT code, with a search for lower electronic states, 2 runs (87 to 105 atoms): 48 to 94 s each on 16 vCPUs (AMD EPYC).", "searches for saddles and their ends with a learned potential, and not DFT (105 atoms): 30 s on one shared H100.", "rev-vdW-DF2 force constants of an adsorbate by finite differences in our DFT code, 3 runs (105 atoms): 838 to 1,160 s each on 16 vCPUs (AMD EPYC)."]}